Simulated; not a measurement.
{"material": "amorphous Si₈₆Mg₁₄ oxide", "nominal_atomic_percent": {"Mg": 4.9, "O": 65.03, "Si": 30.07}, "how_its_cells_were_made": "The learned potential PET-MAD-S 1.6 cooled 6 melts of about 100 atoms (starting temperature 4300 to 4500 K) at 94 to 98 K/ps, with its pressure corrected to DFT's, to 45% of their starting temperature, and then to 300 K in a few ps. VASP, in r²SCAN+rVV10 without spin, then relaxed each glass's atoms and volume at 0 K. Springs kept the hot anions from pairing. So fast a quench leaves more disorder than a real glass has, and the composition may really crystallise or unmix.", "cells": 6, "density": {"method": "The volume that VASP's r²SCAN+rVV10 gave after the learned potential's quench.", "known_error": "It was 4% from the measured density (root mean square) in 45 oxide glasses and dense films.", "g_per_cm3": 2.32}, "thermal_conductivity": {"method": "Calculated by the harmonic theory of Allen and Feldman, in r²SCAN+rVV10 without spin, by our plane-wave PAW DFT code. That relaxed each cell's atoms again at its volume, to 0.003 eV/Å, and found its force constants by perturbation theory, at 500 eV and Γ. They were interpolated to 4×4×4 wavevectors, with the long-ranged forces of the Born charges. A mode's diffusivity sums its couplings to the others by the heat flux, and we gave that sum's delta function a Gaussian's standard deviation of 1.5 meV, which is four spacings of the lower half of the modes. The modes have Bose–Einstein statistics, and the structure is frozen at every temperature. Anharmonicity, the long free paths of sound waves, any electrons' heat and a film's interfaces are left out.", "known_error": "It usually reads low, and it failed its check on films. For about 55 bulk oxide glasses at room temperature, it gave a median 0.8 of the measured value, and 0.65 to 1.1 for eight in ten. About a quarter of those were measured as diffusivities, which we multiplied by our own heat capacities. For 19 oxide and nitride films the median was 0.8 too, but that range was 0.5 to 1.6, and it predicted the changes between one laboratory's films no better than assuming none. In–Zn and In–Ga–Zn oxides read 0.45 to 0.75, and no oxide of Hf or Zr could be checked. Other temperatures are nearly unchecked, and the cold values can be much lower still, as Si₃N₄'s was at 100 K.", "numerical_tests": "In tests on three to fourteen oxide cells each, other k-points, a higher cutoff or HSE06 moved the value at 300 K by under 2%. Twice the atoms moved Al₂O₃'s by 2%, and SiO₂'s by −1 ± 8%. VASP's force constants, with our own sum, agreed within 3% in two cells.", "cautions": ["Some of these results are doubtful; see the notes after them."], "at_300_k_w_per_m_k": 0.933, "its_standard_error_over_the_cells": 0.009, "by_cell_at_300_k_w_per_m_k": {"1": 0.965, "2": 0.926, "3": 0.934, "4": 0.942, "5": 0.899, "6": 0.933}, "thermal_diffusivity_at_300_k_mm2_per_s": 0.534, "by_temperature_w_per_m_k": {"100 K": 0.464, "150 K": 0.647, "200 K": 0.774, "250 K": 0.865, "300 K": 0.933, "400 K": 1.03, "500 K": 1.08, "600 K": 1.12}, "notes_on_the_results": {"cautions": ["In cell 5, some interpolated modes away from Γ are imaginary, and are left out."]}}, "minimum_thermal_conductivity": {"method": "Cahill and Pohl's formula, for comparison, with the speeds of sound from Voigt's averages of VASP's r²SCAN+rVV10 elastic constants. For those a learned potential proposed how the ions follow a strain.", "known_error": "For about 75 oxides and nitrides, the value at 300 K was a median 1.0 times the measured one, and 0.7 to 1.6 for eight in ten. Such cells' Young's moduli average about a fifth under the measured ones, so the speeds are probably a tenth low.", "longitudinal_and_transverse_speeds_km_per_s": [5.77, 3.48], "at_300_k_w_per_m_k": 1.0, "at_high_temperature_w_per_m_k": 1.2}, "thermodynamics": {"method": "Our harmonic sums over the same r²SCAN+rVV10 modes of our DFT code, at constant volume.", "known_error": "They weren't checked against measurements. They leave out anharmonicity, expansion, the glass transition and the configurational entropy.", "heat_capacity_j_per_g_k": {"100 K": 0.27, "150 K": 0.424, "200 K": 0.554, "250 K": 0.662, "300 K": 0.753, "400 K": 0.89, "500 K": 0.983, "600 K": 1.05}, "vibrational_entropy_at_300_k_j_per_k_and_mole_of_atoms": 14.4, "zero_point_energy_mev_per_atom": 101.0}, "vibrations": {"method": "Our sums over the same harmonic r²SCAN+rVV10 modes and Allen–Feldman diffusivities of our DFT code, with the cells pooled. A participation ratio is 1 where all atoms share a mode's energy equally.", "known_error": "They weren't checked against measurements. In four cells of various glasses, VASP's wavenumbers agreed within about 5 cm⁻¹ (root mean square). So small a cell describes the lowest band poorly, and overstates a localised mode's participation ratio.", "columns": ["per cent of the modes", "their mean diffusivity in mm²/s", "per cent of the conductivity at 300 K", "their mean participation ratio at Γ", "per cent of the infrared intensity at Γ, by the Born charges of every cell"], "by_wavenumber_per_cm": {"0 to 100": [6.0, 0.961, 17.8, 0.5, 0.1], "100 to 200": [11.9, 0.782, 27.5, 0.48, 0.8], "200 to 300": [12.3, 0.607, 20.5, 0.47, 1.6], "300 to 400": [13.3, 0.461, 15.1, 0.5, 4.3], "400 to 500": [12.3, 0.344, 9.1, 0.47, 10.7], "500 to 600": [6.0, 0.286, 3.1, 0.38, 4.7], "600 to 700": [5.0, 0.301, 2.2, 0.35, 2.9], "700 to 800": [6.2, 0.295, 2.1, 0.3, 4.2], "800 to 900": [5.9, 0.148, 0.8, 0.2, 6.3], "900 to 1000": [4.1, 0.075, 0.2, 0.09, 14.8], "1000 to 1100": [7.7, 0.166, 0.7, 0.18, 32.0], "1100 to 1200": [7.0, 0.254, 0.7, 0.21, 14.7], "1200 to 1300": [2.3, 0.206, 0.1, 0.08, 3.0]}}, "dielectric_response": {"method": "Perturbation theory in r²SCAN+rVV10 by our DFT code, on a shifted 2×2×2 mesh, with the ions' part from the harmonic modes at Γ. One soft mode can dominate that part in a cell, so these are medians over every cell.", "known_error": "These weren't themselves checked against measurements. In 356 oxide cells both constants were a median 2% above those of a method in VASP, whose static constant erred by about 25% against measured oxides. That one was 1.6 to 1.8 times too high for five of nine films with much La or Zr, and only 0.4 to 0.6 of the four highest measured constants, those of Nb₂O₅, SrTa₂O₆, LaLuO₃ and a bismuth borate.", "electronic_dielectric_constant": 2.22, "static_dielectric_constant": 4.55, "mean_born_charges_e": {"Mg": 1.98, "O": -1.61, "Si": 3.17}}, "run_times": ["r²SCAN+rVV10 relaxation, perturbation theory with a field and Allen–Feldman sums in our DFT code, 6 runs (100 atoms): 387 to 497 s each on 16 vCPUs (AMD EPYC)."]}